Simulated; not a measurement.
{"formula": "NiRuRh", "space_group": "Imm2", "property": "Mössbauer parameters", "of": {"nucleus": "99Ru"}, "method": {"name": "r²SCAN", "program": "dft", "known_error": "In our tests its isomer shifts missed 11 measured ones by 0.06 mm/s on average, of a range of 1.9."}, "notes": ["The parameters are for atoms at rest. Velocities are for the γ ray of 89.4 keV. The coupling is eQVzz, for the excited level's tabulated quadrupole moment Q of +231 mb (Stone, IAEA, INDC(NDS)-0833, 2021).", "The isomer shift is against Ru metal, from the density at the nucleus by a straight line that is fitted to the measured shifts of 11 sites. Four of those are complex ions, which we calculated in salts of our own choice. We haven't compared this nucleus's calculated couplings with measured ones.", "Where the asymmetry is near 1, the signs and Vzz's axis say little."], "values": {"sites": {"Ru": {"isomer_shift_mm_per_s": -0.02, "quadrupole_coupling_mm_per_s": 0.14, "Vzz_1e21_V_per_m2": 1.84, "asymmetry": 0.98}}}, "structure": {"cell": {"a": 2.662, "b": 3.648, "c": 7.789}, "sites": [["Ni", "2a", 0, 0, 0], ["Ru", "2a", 0, 0, 0.3393], ["Rh", "2a", 0, 0, 0.6689]], "relaxed_in": "r²SCAN", "starting_structure": "a calculated one from the Alexandria database"}, "ground_state": {"method": "r²SCAN", "program": "dft", "energy_above_hull_meV_per_atom": 64, "magnetic_order": "none"}, "notes_on_the_results": {"notes": ["At Ru the asymmetry is so near 1 that the quadrupole coupling and Vzz have no sign.", "By Löwdin's projections, Ru's d orbitals hold 7.24 electrons, and dxy + dx²−y² − (dxz + dyz)/2 − dz² is −0.01, with z along the axis of Vzz. These counts move charge from anions to cations, so they compare only between sites with like neighbours, and to about 0.03 electron. A positive imbalance makes Vzz more positive, but uneven p orbitals, which aren't counted, often outweigh it."]}, "run_times": {"this_property": ["r²SCAN single point with electric field gradients, 2 runs (3 atoms): 20 s (11,664 k-points) and 49 s (30,375 k-points) on 16 vCPUs (AMD EPYC).", "r²SCAN single point (3 atoms, 6,000 k-points): 70 s on 4 vCPUs (Intel Xeon).", "Together these used 23 vCPU-minutes."]}}